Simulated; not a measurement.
{"formula": "LaCoNiSi2", "space_group": "I-4m2", "property": "magnetocrystalline anisotropy and orbital moments", "method": {"name": "r²SCAN with spin–orbit coupling, in the projected form, by second variation, summed by tetrahedra", "program": "dft", "known_error": "On 20 ferromagnetic metals in our tests, given their measured structures and orders, it had the measured easy direction for 16 and the anisotropy constant within a factor of two for 10, but another order can reverse its sign. r²SCAN has no unique form for spins that can tilt. On 60 random magnets with small cells, in the DFT code but with smearing, older PAW data and coarser k-meshes, the spin–orbit part in its multicollinear form, which we trust less, differed from the projected form's by a median of 21%, and had the other sign for 6. In the projected form, second variation came within 10% of self-consistent runs for 56 of the 58 of those that had both."}, "notes": ["The anisotropy is for 0 K, and includes the dipolar energy. We haven't tested the orbital moments against measurements.", "The remaining notes are on the crystal's structure and ground state.", "r²SCAN can give a metal moments that are too large, or that the real one lacks, and can choose the wrong order."], "structure": {"cell": {"a": 4.078, "c": 9.798}, "sites": [["La", "2a", 0, 0, 0], ["Co", "2c", 0, 0.5, 0.25], ["Ni", "2d", 0, 0.5, 0.75], ["Si", "4e", 0, 0, 0.3646]], "relaxed_in": "r²SCAN", "starting_structure": "a calculated one from the Alexandria database"}, "values": {"anisotropy_constant_MJ_per_m3": -0.53, "anisotropy_energy_meV_per_magnetic_atom": -0.27, "easy_plane_at_right_angles_to": "c", "direction_is_clear_of_the_k_point_error": true, "field_that_turns_it_out_of_the_plane_T": 6.6, "spin_magnetisation_T": 0.2, "orbital_moments_μB": {"spins along c": {"Co": 0.052, "Ni": 0.021}, "spins along a": {"Co": 0.053, "Ni": 0.009}}}, "ground_state": {"method": "r²SCAN", "program": "dft", "energy_above_hull_meV_per_atom": 0, "magnetic_order": "ferromagnetic"}, "notes_on_the_results": {"notes": ["Spin–orbit coupling is added to the collinear state by second variation. In r²SCAN the spin moments within atomic spheres are Co 1.22, Ni 0.30 μB.", "The spins lie in the plane at right angles to c. Along c they cost 0.271 meV per magnetic atom more, so K = −0.53 MJ/m³, to within about 0.03 from the k-points and how they are summed.", "In meV per magnetic atom, the energy along a less that along c is made of −0.270 from spin–orbit coupling in second variation with smearing, +0.002 from removing the smearing and −0.004 from the dipolar fields between the atoms (without a sample's shape). Half the change in each element's spin–orbit energy is La −0.092, Co −0.059, Ni −0.124, Si +0.011. That splits what two elements cause together equally between them, and would add up to the first part if second order were exact.", "Orbital moments are means over a site's atoms, projected on orthogonalised (Löwdin) atomic orbitals, in second variation, and positive where parallel to the atom's spin.", "As a magnet it has no easy axis, and so no magnetic hardness.", "The dipolar part is summed over the spin density of the run without spin–orbit coupling. It leaves out each atom's field on itself, taking an atom to be all the points that lie nearest to it. With touching spheres as the atoms, it would be −0.005 meV per magnetic atom, in place of −0.004.", "In its projected form, r²SCAN sees the spin density only along the direction that is being tested, so a tilt of the spins away from that direction has no exchange field.", "The finest k-mesh has 13,824 points. The directions' energies are summed on it by tetrahedra, which have no smearing but converge more slowly with the k-mesh. The density, the spin and orbital moments and the elements' shares have a Gaussian smearing of 0.1 eV. The PAW data and the cutoff, of 561 eV, are the defaults of the DFT code."]}, "run_times": {"this_property": ["r²SCAN single point (5 atoms, 512 k-points, spin-polarised): 23 s on 4 vCPUs (Intel Xeon).", "NumPy and SciPy, dipolar sum over the spin density: 4 s on 4 vCPUs (Intel Xeon).", "r²SCAN single point with force-theorem magnetic anisotropy, continued from the converged state, 3 runs (5 atoms, 512 k-points, spin-polarised): from 43 s to 4.6 min (13,824-point k-mesh for the non-self-consistent bands) on 4 vCPUs (Intel Xeon), summing to 7.7 min.", "Together these used 32 vCPU-minutes."]}}